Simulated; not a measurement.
{"formula": "Al", "space_group": "Fm-3m", "property": "relaxed structure and ground state", "method": {"name": "revPBE+D3", "program": "dft", "in_general": "The crystal is relaxed with density functional theory in a plane-wave PAW code, using revPBE+D3, with spin. That is revPBE, a GGA functional, with the D3(BJ) correction for dispersion forces. DFT starts from a learned potential's guess (PET-MAD or PET-OMat) where that lies near the starting structure, and from the starting structure too where the guess goes far. A few collinear magnetic orders are tried wherever a moment survives, and the relaxation keeps the starting symmetry unless such an order lowers it. All this is at 0 K, for perfectly ordered crystals, without zero-point energy, spin–orbit coupling or a Hubbard U."}, "structure": {"cell": {"a": 3.949}, "sites": [["Al", "4a", 0, 0, 0]], "relaxed_in": "revPBE+D3", "starting_structure": "a measured one from the Crystallography Open Database", "before_relaxation": {"space_group": "Fm-3m", "cell": {"a": 4.05}, "sites": [["Al", "4a", 0, 0, 0]]}}, "values": {"volume_Å3_per_atom": 15.39, "density_g_per_cm3": 2.91, "formation_energy_eV_per_atom": 0.0, "band_gap_eV": 0.0, "magnetic_order": "none"}, "measured": ["Measured at 298 K: a = 4.050 Å (Straumanis, Journal of Applied Physics, 1949; COD 9012002). The relaxed volume is 7.3% smaller."], "notes_on_the_results": {"notes": ["Relaxed Al: space group Fm-3m, 1 atom in the primitive cell, 15.39 Å³ per atom, 2.91 g/cm³", "Neighbours: Al has 12 Al at 2.79 Å [cuboctahedron].", "Formation energy: 0.000 eV per atom, from fcc Al (space group Fm-3m).", "Magnetism: no moments survive from a start with parallel spins.", "Band gap (revPBE+D3): none, so it is a metal. The density of states at the Fermi level, averaged over about 0.1 eV, is 0.39 per eV per atom."]}, "run_times": {"this_calculation": ["revPBE+D3 single point (1 atom, 8×8×8 k-mesh, spin-polarised): 1 s on 4 vCPUs (AMD EPYC).", "revPBE+D3 relaxation, 2 runs (1 atom): 2 s (18×18×18 k-mesh, 4 steps) and 2 s (24×24×24 k-mesh, 3 steps) on 4 vCPUs (AMD EPYC).", "revPBE+D3 single point with band energies (1 atom, 14×14×14 k-mesh, bands at 376 k-points): 1 s on 4 vCPUs (AMD EPYC).", "s-dftd3, D3 dispersion energies at several volumes (1 atom): 1 s on 4 vCPUs (AMD EPYC).", "Together these used 28 vCPU-seconds."]}}